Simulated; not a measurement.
{"formula": "KCr2Cl6", "space_group": "P-31m", "property": "relaxed structure and formation energy", "method": {"name": "r²SCAN+U+rVV10 (U = 1 eV on Cr)", "program": "dft", "known_error": "On oxides and halides with a U in our tests, it missed measured formation enthalpies by 0.03 eV per atom and volumes by 2% on average. Its competing phases and elements may have used any of our builds. Put on one zero, their energies agreed within 0.13 meV per atom in nine of ten, but about one magnetic run in fifty ended in another state."}, "notes": ["A learned potential took the relaxation's first steps, and DFT finished it. No distortion of lower symmetry was looked for, except any that an order of spins or orbitals brings, so the crystal may be unstable against one.", "The hull is built from a list of measured and predicted phases of these elements, in the same method. Most of those were relaxed by a learned potential and then loosely by DFT, which in a few left the potential's cell as it was.", "The energies of the metals with a U, and of O₂, F₂ and Cl₂, each have a shift that is fitted to measured formation enthalpies.", "The formation energy is relative to bcc K, Cr's fitted energy and Cl₂'s fitted energy.", "Our list of phases has no other structure of this formula, so none was compared.", "In our tests on five chlorides and bromides, the gap in r²SCAN with a U was up to 1.5 eV too narrow.", "r²SCAN+U+rVV10 can choose the wrong magnetic order, or give one to a crystal that really has none."], "caution": "Some of these results are doubtful; see the notes after them.", "structure": {"cell": {"a": 6.317, "c": 6.736}, "sites": [["K", "1a", 0, 0, 0], ["Cr", "2d", "1/3", "2/3", 0.5], ["Cl", "6k", 0.3699, 0, 0.2965]], "relaxed_in": "r²SCAN+U+rVV10 (U = 1 eV on Cr)", "before_relaxation": {"source": "a calculated one from the Alexandria database", "space_group": "P-31m", "cell": {"a": 6.388, "c": 6.952}, "sites": [["K", "1a", 0, 0, 0], ["Cr", "2d", "1/3", "2/3", 0.5], ["Cl", "6k", 0.3731, 0, 0.3038]]}}, "values": {"formation_energy_eV_per_atom": -1.564, "energy_above_hull_meV_per_atom": 41, "band_gap_eV": 0.18, "gap_is_direct": false, "least_direct_gap_eV": 0.2, "density_g_per_cm3": 2.54, "volume_Å3_per_atom": 25.86, "magnetic_order": "ferromagnetic", "kind_of_order_is_decided_in_this_method": false, "net_moment_μB_per_formula_unit": 7.0, "dimensions_of_bonding": 3, "is_polar": false, "nearest_neighbours_Å": {"Cr–Cl": 2.42, "K–Cl": 3.07}, "neighbours": {"K": "6 Cl at 3.07 Å [KCl₆ octahedron, angles 82 to 98°]", "Cr": "6 Cl at 2.42 Å [CrCl₆ octahedron, angles 82 to 96°]", "Cl": "2 Cr at 2.42 Å (98° apart) and 1 K at 3.07 Å"}, "shortest_distances_of_other_pairs_Å": {"Cr–Cr": 3.65}, "lowest_mixture_of_other_formulas": [{"formula": "KCrCl3", "space_group": "P2_1/c", "share_of_atoms": 0.556, "formation_energy_eV_per_atom": -1.746, "structure_is_from": "our own calculations"}, {"formula": "CrCl3", "space_group": "R-3", "share_of_atoms": 0.444, "formation_energy_eV_per_atom": -1.428, "structure_is_from": "the Materials Project"}], "energy_above_that_mixture_meV_per_atom": 41}, "notes_on_the_results": {"notes": ["Through its 6 Cl, Cr shares edges with 3 Cr. That count leaves out K.", "The relaxed crystal is itself among the listed phases, one from Alexandria.", "The magnetic order is undecided, since the lowest states are too close to rank with confidence.", "In its magnetic order, a distortion strains the crystal by up to 1.7% and shifts atoms by up to 0.08 Å, which is averaged out in the structure that is given. Before that averaging, Cr has 6 Cl (2 at 2.37, 2 at 2.45 and 2 at 2.46 Å).", "Occupations of the d shells' natural orbitals, out of 1 for each spin, with U = 1 eV on Cr: Cr, majority 0.99 × 3, 0.69, 0.31 and minority 0.20, 0.16, 0.06 × 2, 0.05.", "The electrons with a U may settle in several states, and this is the lowest that a search found in this cell.", "The band gap is indirect, from L to a point near k = (0.26, 0.2, 0.38). Both edges of the gap belong to the majority spin. The least direct gap within one spin lies at L. Here k is in the reciprocal axes of the conventional cell."]}, "run_times": {"relaxation_and_ground_state": ["The learned potential PET-OMat, first guess at the structure, which DFT may not use (9 atoms): 8 s on 4 vCPUs (Intel Xeon).", "r²SCAN+U+rVV10 single point (9 atoms, 4×4×4 k-mesh, spin-polarised): 86 s on 4 vCPUs (Intel Xeon).", "r²SCAN+U+rVV10 search for the lowest filling of the orbitals, 3 runs (9 atoms, 12 k-points, spin-polarised, light settings): 18 s to 2.0 min each on 4 vCPUs (Intel Xeon), summing to 4.0 min.", "r²SCAN+U+rVV10 single point, 12 runs (9 atoms, spin-polarised): from 11 s (3×3×3 k-mesh, light settings) to 63 s (4×4×4 k-mesh) on 4 vCPUs (Intel Xeon), summing to 5.2 min.", "r²SCAN+U+rVV10 single point, 13 runs (spin-polarised): from 9 s (9 atoms, 192 k-points) to 25 s (18 atoms, 32 k-points, light settings) on 16 vCPUs, summing to 3.4 min.", "r²SCAN+U+rVV10 relaxation, 6 runs (spin-polarised): from 19 s (9 atoms, 90 k-points, 6 steps) to 46 s (9 atoms, 180 k-points, 7 steps) on 16 vCPUs (Intel Xeon), summing to 3.1 min.", "r²SCAN+U+rVV10 single point with band energies, 2 runs (9 atoms, 192 k-points, spin-polarised): 23 s (bands at 53 k-points) and 30 s (bands at 148 k-points) on 16 vCPUs (Intel Xeon).", "Together these used 2.7 vCPU-hours."]}}